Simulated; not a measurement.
{"material": "amorphous Zn₃₉Sn₃₇In₂₄ oxide", "family": "amorphous oxide semiconductors", "design": {"base": "Zn", "second": "Sn", "second_percent": 37, "third": "In", "third_percent": 24, "fourth": null, "fourth_percent": 0}, "nominal_atomic_percent": {"In": 9.64, "O": 59.84, "Sn": 14.86, "Zn": 15.66}, "method": "One cell of this glass, which learned potentials quenched from the melt and DFT then relaxed. One cell's values scatter about the glass's. Springs kept the hot anions from pairing. So fast a quench leaves more disorder than a real glass has, and the composition may really crystallise or unmix. VASP then calculated the cells in r²SCAN+rVV10 at one k-point, without spin. A cell counts as relaxed if no force is over 0.15 eV/Å. A learned potential proposes how the ions follow a strain or a field, and directions in which it slides are pinned. That can leave one cell's modulus a fifth too high. The moduli are Voigt's averages, an upper bound. Neighbours are counted within 1.32 times the cation's usual distance to its three nearest anions, and their means are over the cations. The mean bond length averages each kind of bond's median. The formation energy is from the elements' crystals and molecules, whose runs had their own cutoff and k-meshes, with no correction. The electrons' responses are plain r²SCAN's. The spectrum is of independent electrons on a finer mesh, with the empty bands raised by HSE06's shift. Tauc's line is fitted where α is 30,000 to 200,000 per cm, and no gap is given where it ends well below the cells' lowest transitions. The index is at 633 nm, from ε∞ in a finite field, with that spectrum's dispersion.", "check_against_measurements": {"summary": "Against measurements on dense films and bulk glasses of oxides and oxynitrides, this method's mean error, and its root-mean-square error in a change, were: density 1% low and 5% (45 cases); Young's modulus 18% low and 21% (29 cases); index 1% high and 3% (34 cases); dielectric constant κ 3% low and 37% (76 cases); Tauc gap 13% low and 23% (31 cases, and 1 with no value). Over amorphous materials of all sorts, they were 1% high and 2% for 50 bond lengths, and 1% high and 13% for 53 coordination numbers. No formation energy or thermal conductivity was compared.", "properties": {"density": {"bar": "met", "least_change_taken_as_resolved": "12%"}, "Young's modulus": {"bar": "missed, with an error in a change of 21% (23% among films), against a bar of 11% and 64% for predicting no change", "least_change_taken_as_resolved": "26%"}, "refractive index": {"bar": "missed, with an error in a change of 4.1% among films, against a bar of 3.5% and 19% for predicting no change", "least_change_taken_as_resolved": "7%"}, "dielectric constant κ": {"bar": "missed, with an error in a change of 37% (45% among films), against a bar of 15% and 90% for predicting no change", "least_change_taken_as_resolved": "57%"}, "mean bond length": {"bar": "missed, with an error in a change of 2.7% among films, against a bar of 2% and 22% for predicting no change", "least_change_taken_as_resolved": "4%"}, "mean coordination number": {"bar": "missed, with an error in a change of 13% (15% among films), against a bar of 10% and 69% for predicting no change", "least_change_taken_as_resolved": "17%"}}}, "atoms_in_the_cell": {"In": 10, "O": 61, "Sn": 15, "Zn": 16}, "density_g_per_cm3": 6.456, "youngs_modulus_gpa": 121.208, "mean_coordination": 5.268, "mean_bond_length_angstrom": 2.073, "formation_energy_ev_per_atom": -1.71, "bulk_modulus_gpa": 123.783, "shear_modulus_gpa": 45.335, "failures": [], "structure_from_the_learned_potential": {"cubic_cell_side_angstrom": 10.876, "positions_angstrom": {"In": [[10.843, 10.338, 4.718], [2.538, 4.173, 7.423], [8.519, 6.171, 9.558], [6.445, 6.085, 1.731], [9.54, 4.875, 1.799], [3.389, 9.635, 0.277], [0.846, 8.258, 2.614], [9.362, 2.311, 10.102], [10.074, 2.514, 4.905], [10.339, 4.812, 7.332]], "O": [[9.856, 0.487, 0.667], [10.155, 5.8, 10.86], [8.468, 1.536, 8.416], [5.612, 9.714, 0.261], [0.963, 4.564, 8.751], [9.773, 5.837, 5.264], [2.308, 2.151, 2.245], [4.095, 7.987, 9.8], [0.189, 1.242, 9.265], [4.578, 2.337, 0.434], [2.253, 6.984, 3.846], [7.594, 1.749, 0.333], [3.458, 4.514, 3.04], [9.812, 9.648, 8.506], [1.557, 10.802, 0.541], [10.629, 3.096, 0.835], [10.415, 8.622, 0.792], [8.321, 6.529, 2.557], [6.733, 6.748, 8.625], [0.013, 8.517, 5.804], [4.267, 1.465, 4.058], [5.518, 9.845, 4.411], [5.294, 8.859, 7.55], [2.259, 5.286, 0.494], [7.215, 10.029, 9.013], [8.784, 3.601, 6.179], [1.524, 10.067, 3.363], [1.109, 8.582, 9.653], [3.774, 10.675, 9.306], [4.038, 5.094, 8.464], [3.304, 9.266, 5.748], [7.387, 7.002, 5.176], [10.033, 0.649, 6.218], [7.48, 4.364, 0.943], [2.355, 7.886, 1.185], [6.441, 4.463, 6.396], [0.782, 3.64, 3.947], [4.723, 5.469, 0.744], [1.485, 10.225, 7.603], [9.923, 6.774, 8.059], [7.554, 9.789, 2.182], [6.692, 1.452, 2.919], [9.838, 8.78, 3.469], [7.01, 1.212, 6.363], [4.005, 10.368, 2.248], [7.506, 7.524, 0.156], [1.444, 5.654, 6.186], [8.845, 3.779, 3.511], [0.197, 6.144, 2.545], [2.75, 2.161, 8.025], [5.041, 7.427, 2.603], [3.554, 3.773, 5.623], [4.751, 6.707, 5.769], [7.857, 9.315, 6.077], [8.638, 4.119, 8.866], [6.324, 4.76, 3.6], [10.154, 1.075, 3.289], [5.869, 2.684, 8.908], [0.494, 3.022, 6.584], [2.302, 7.652, 7.599], [1.861, 1.056, 5.192]], "Sn": [[3.341, 9.348, 7.87], [3.325, 10.516, 4.229], [8.718, 8.302, 1.756], [2.626, 2.768, 4.204], [6.007, 8.381, 5.72], [7.291, 2.933, 7.503], [6.091, 8.43, 9.545], [3.365, 6.357, 2.116], [0.593, 1.307, 1.706], [7.868, 5.052, 4.935], [8.337, 10.704, 7.407], [0.726, 5.597, 4.368], [0.359, 8.307, 7.744], [1.059, 1.283, 7.4], [0.031, 10.234, 10.168]], "Zn": [[3.659, 6.076, 9.996], [3.406, 3.694, 1.151], [5.473, 5.792, 7.481], [9.131, 7.883, 5.212], [7.125, 3.245, 2.586], [0.757, 4.351, 10.558], [8.311, 0.692, 2.008], [6.292, 3.245, 10.704], [4.805, 1.297, 2.058], [6.734, 0.279, 10.457], [5.682, 9.285, 2.351], [6.203, 0.854, 4.709], [4.175, 1.725, 9.21], [4.778, 4.96, 4.752], [2.84, 7.232, 5.773], [0.758, 7.098, 10.846]]}}, "structure_relaxed_by_dft": {"cubic_cell_side_angstrom": 10.839, "positions_angstrom": {"In": [[10.786, 10.285, 4.715], [2.527, 4.167, 7.403], [8.484, 6.146, 9.534], [6.423, 6.075, 1.723], [9.518, 4.853, 1.786], [3.381, 9.605, 0.278], [0.846, 8.243, 2.595], [9.329, 2.296, 10.076], [10.038, 2.502, 4.886], [10.296, 4.79, 7.31]], "O": [[9.815, 0.456, 0.662], [10.118, 5.763, 10.816], [8.458, 1.54, 8.385], [5.586, 9.695, 0.261], [0.969, 4.574, 8.73], [9.731, 5.805, 5.239], [2.296, 2.142, 2.231], [4.087, 7.96, 9.762], [0.197, 1.23, 9.24], [4.565, 2.332, 0.425], [2.246, 6.978, 3.831], [7.574, 1.776, 0.361], [3.432, 4.501, 3.034], [9.783, 9.597, 8.477], [1.562, 10.757, 0.529], [10.604, 3.062, 0.846], [10.379, 8.578, 0.771], [8.3, 6.503, 2.555], [6.722, 6.744, 8.572], [0.041, 8.451, 5.768], [4.251, 1.475, 4.056], [5.496, 9.812, 4.406], [5.289, 8.867, 7.525], [2.233, 5.296, 0.489], [7.212, 10.014, 9.011], [8.742, 3.576, 6.142], [1.494, 10.068, 3.335], [1.13, 8.536, 9.619], [3.748, 10.645, 9.272], [4.043, 5.036, 8.46], [3.289, 9.252, 5.731], [7.35, 6.972, 5.124], [9.986, 0.638, 6.204], [7.47, 4.387, 0.903], [2.365, 7.873, 1.186], [6.409, 4.445, 6.357], [0.771, 3.634, 3.927], [4.706, 5.442, 0.742], [1.476, 10.178, 7.562], [9.875, 6.749, 8.028], [7.522, 9.762, 2.175], [6.658, 1.442, 2.916], [9.799, 8.754, 3.46], [6.967, 1.195, 6.36], [3.973, 10.334, 2.25], [7.47, 7.501, 0.159], [1.428, 5.637, 6.175], [8.809, 3.751, 3.475], [0.198, 6.136, 2.526], [2.744, 2.151, 7.986], [5.028, 7.402, 2.615], [3.54, 3.769, 5.614], [4.738, 6.692, 5.756], [7.85, 9.271, 6.063], [8.611, 4.112, 8.823], [6.293, 4.73, 3.56], [10.095, 1.065, 3.278], [5.861, 2.666, 8.875], [0.481, 3.015, 6.563], [2.312, 7.604, 7.575], [1.84, 1.072, 5.177]], "Sn": [[3.328, 9.307, 7.848], [3.295, 10.501, 4.216], [8.686, 8.278, 1.751], [2.618, 2.777, 4.185], [5.998, 8.353, 5.704], [7.267, 2.92, 7.47], [6.077, 8.418, 9.51], [3.354, 6.342, 2.117], [0.592, 1.269, 1.711], [7.837, 5.027, 4.891], [8.313, 10.665, 7.393], [0.72, 5.591, 4.354], [0.367, 8.253, 7.714], [1.052, 1.275, 7.376], [0.036, 10.18, 10.131]], "Zn": [[3.643, 6.061, 9.956], [3.38, 3.678, 1.142], [5.453, 5.767, 7.463], [9.095, 7.843, 5.196], [7.094, 3.223, 2.529], [0.758, 4.299, 10.526], [8.301, 0.695, 2.044], [6.265, 3.27, 10.657], [4.793, 1.288, 2.046], [6.704, 0.304, 10.456], [5.658, 9.264, 2.366], [6.166, 0.856, 4.704], [4.168, 1.721, 9.176], [4.779, 4.94, 4.753], [2.832, 7.211, 5.741], [0.787, 7.035, 10.808]]}}, "run_times": ["melt and quench on the learned potential PET-MAD-S 1.6 (with VASP's single points, to correct its pressure), 6 runs (95 to 102 atoms): 2,970 to 4,935 s each on 16 vCPUs (AMD EPYC, Intel Xeon).", "r²SCAN+rVV10 relaxation in VASP, 6 runs (95 to 102 atoms): 1,086 to 2,755 s each on 16 vCPUs (AMD EPYC, Intel Xeon).", "r²SCAN response to a field in VASP, 4 runs (102 atoms): 2,372 to 4,824 s each on 16 vCPUs (AMD EPYC, Intel Xeon).", "r²SCAN+rVV10 force constants in VASP, 4 runs (102 atoms): 1,274 to 5,323 s each on 16 vCPUs (AMD EPYC).", "r²SCAN+rVV10 elastic constants in VASP, with no result: 2,643 s on 16 vCPUs (Intel Xeon).", "HSE06 levels in VASP, 4 runs (102 atoms): 206 to 982 s each on 16 vCPUs (AMD EPYC, Intel Xeon).", "r²SCAN optical spectrum in VASP, 4 runs (102 atoms): 1,993 to 3,110 s each on 16 vCPUs (AMD EPYC, Intel Xeon).", "r²SCAN+rVV10 elastic constants in VASP, 5 runs (95 to 102 atoms): 1,917 to 14,161 s each on 16 vCPUs (AMD EPYC)."]}